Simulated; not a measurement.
{"formula": "Ca5Se4S", "space_group": "Immm", "property": "electric field gradients and quadrupole couplings", "method": {"name": "r²SCAN+rVV10", "program": "dft", "known_error": "In our tests on 74 crystals, 83 quadrupole couplings of various elements lay typically 10% from the measured ones, and within 25% four times in five, though small ones can be far off."}, "notes": ["The gradients are for atoms at rest. Vzz is the tensor's principal value of largest size. A coupling is the size of eQVzz/h, for the isotope's tabulated quadrupole moment Q (Stone, IAEA, INDC(NDS)-0833, 2021). A site's number counts its element's sites in the structure's order.", "The remaining notes are on the crystal's structure and ground state.", "The gap in r²SCAN+rVV10 is typically 20 to 30% too narrow, by our tests."], "caution": "Some of these results are doubtful; see the notes after them.", "values": {"sites": {"Ca1": {"Vzz_1e21_V_per_m2": 0.72, "asymmetry": 0.01, "isotope": "43Ca", "quadrupole_coupling_size_MHz": 0.71, "highest_NQR_line_MHz": 0.152}, "Ca2": {"Vzz_1e21_V_per_m2": -0.196, "asymmetry": 0.66, "isotope": "43Ca", "quadrupole_coupling_size_MHz": 0.193, "highest_NQR_line_MHz": 0.04}, "Ca3": {"Vzz_1e21_V_per_m2": 0.111, "asymmetry": 0.29, "isotope": "43Ca", "quadrupole_coupling_size_MHz": 0.11, "highest_NQR_line_MHz": 0.023}, "Se1": {"Vzz_1e21_V_per_m2": -0.22, "asymmetry": 0.86}, "Se2": {"Vzz_1e21_V_per_m2": 0.55, "asymmetry": 0.19}, "S": {"Vzz_1e21_V_per_m2": -0.67, "asymmetry": 0.24, "Vzz_axis": "along c", "isotope": "33S", "quadrupole_coupling_size_MHz": 1.12, "highest_NQR_line_MHz": 0.567}}}, "structure": {"cell": {"a": 4.141, "b": 5.866, "c": 20.731}, "sites": [["Ca", "2a", 0, 0, 0], ["Ca", "4i", 0, 0, 0.2008], ["Ca", "4i", 0, 0, 0.4041], ["Se", "4j", 0.5, 0, 0.0995], ["Se", "4j", 0.5, 0, 0.3017], ["S", "2d", 0.5, 0, 0.5]], "relaxed_in": "r²SCAN+rVV10", "starting_structure": "a calculated one from the Alexandria database"}, "ground_state": {"method": "r²SCAN+rVV10", "program": "dft", "energy_above_hull_meV_per_atom": 6, "magnetic_order": "none"}, "notes_on_the_results": {"notes": ["By Löwdin's projections, S's p orbital along the axis of Vzz holds 1.67 electrons, and the two across it 1.66 each on average. These counts move charge from anions to cations, so they compare only between sites with like neighbours, and to about 0.03 electron. In our tests an imbalance of under 0.2 electron followed the gradient poorly.", "Where the asymmetry is near 1, Vzz's sign and axis say little."]}, "run_times": {"this_property": ["r²SCAN+rVV10 single point with electric field gradients (10 atoms, 160 k-points): 19 s on 4 vCPUs (AMD EPYC).", "r²SCAN+rVV10 single point (10 atoms, 160 k-points): 31 s on 4 vCPUs (AMD EPYC).", "Together these used 3.3 vCPU-minutes."]}}